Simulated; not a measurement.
{"formula": "KZrSe2F", "space_group": "P2_1/m", "property": "electric field gradients and quadrupole couplings", "method": {"name": "r²SCAN+rVV10", "program": "dft", "known_error": "In our tests on 74 crystals, 83 quadrupole couplings of various elements lay typically 10% from the measured ones, and within 25% four times in five, though small ones can be far off."}, "notes": ["The gradients are for atoms at rest. Vzz is the tensor's principal value of largest size. A coupling is the size of eQVzz/h, for the isotope's tabulated quadrupole moment Q (Stone, IAEA, INDC(NDS)-0833, 2021). A site's number counts its element's sites in the structure's order.", "The remaining notes are on the crystal's structure and ground state.", "The gap in r²SCAN+rVV10 is typically 20 to 30% too narrow, by our tests."], "values": {"sites": {"K": {"Vzz_1e21_V_per_m2": 1.14, "asymmetry": 0.13, "Vzz_axis": "along c", "isotope": "39K", "quadrupole_coupling_size_MHz": 1.67, "highest_NQR_line_MHz": 0.836}, "Zr": {"Vzz_1e21_V_per_m2": -6.01, "asymmetry": 0.07, "isotope": "91Zr", "quadrupole_coupling_size_MHz": 25.6, "highest_NQR_line_MHz": 7.67}, "Se1": {"Vzz_1e21_V_per_m2": -3.17, "asymmetry": 0.12}, "Se2": {"Vzz_1e21_V_per_m2": -3.63, "asymmetry": 0.61}, "F": {"Vzz_1e21_V_per_m2": 3.39, "asymmetry": 0.24}}}, "structure": {"cell": {"a": 7.554, "b": 3.876, "c": 8.904, "beta": 108.17}, "sites": [["K", "2e", 0.1876, 0.25, 0.298], ["Zr", "2e", 0.3241, 0.25, 0.8173], ["Se", "2e", 0.6539, 0.25, 0.3766], ["Se", "2e", 0.6998, 0.25, 0.9696], ["F", "2e", 0.0462, 0.25, 0.7488]], "relaxed_in": "r²SCAN+rVV10", "starting_structure": "a calculated one from the Alexandria database"}, "ground_state": {"method": "r²SCAN+rVV10", "program": "dft", "energy_above_hull_meV_per_atom": 0, "magnetic_order": "none"}, "run_times": {"this_property": ["r²SCAN+rVV10 single point with electric field gradients (10 atoms, 160 k-points): 5 s on 16 vCPUs (AMD EPYC)."]}}